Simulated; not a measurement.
{"formula": "TlI", "space_group": "Cmcm", "property": "surface energy and band edges", "of": {"face": "(1 1 1)", "termination": "Tl, with I at 0.11 Å beneath it as cut"}, "method": {"name": "r²SCAN+rVV10 on a slab, with HSE06 for the band edges that are marked so", "program": "dft", "known_error": "In our tests on ten faces, ionisation energies were on average 0.4 eV off in HSE06 and 0.8 in r²SCAN, and up to 1.1 and 1.7 too low (MgO), and seven faces' affinities 0.3 and 0.4 eV off on average, and up to 0.9 and 1.2; the surface energy is untested."}, "notes": ["The slab is bare and stoichiometric. A learned potential (PET-OMat) chose its cut and starting positions, from which r²SCAN+rVV10 relaxed it, with its middle held. A reconstruction may have been missed.", "The remaining notes are on the crystal's structure and ground state.", "Without spin–orbit coupling, the gap in r²SCAN+rVV10 of a halide of Tl or Pb is typically about 10% too narrow.", "With spin–orbit coupling a gap in r²SCAN+rVV10 is usually too narrow, so it needn't be nearer the real one than the gap without."], "values": {"surface_energy_J_per_m2": 0.22, "ionisation_energy_eV": 5.63, "electron_affinity_eV": 3.24, "ionisation_energy_hse06_eV": 5.76, "electron_affinity_hse06_eV": 3.13, "gap_at_face_eV": 2.4, "tensile_surface_stress_averaged_over_directions_N_per_m": 0.1, "outer_atoms_move_out_from_slab_middle_A": {"Tl": -0.14}}, "measured": ["Measured on TlI (Cmcm): electron affinity 3 eV (p-type).", "Measured on TlI (Cmcm): ionisation energy 5.6 eV (photoelectric emission).", "Measured on TlI (Cmcm): ionisation energy 5.6 eV (p-type)."], "structure": {"cell": {"a": 4.598, "b": 12.843, "c": 5.174}, "sites": [["Tl", "4c", 0, 0.1041, 0.25], ["I", "4c", 0, 0.3625, 0.25]], "relaxed_in": "r²SCAN+rVV10", "starting_structure": "a measured one from the Crystallography Open Database", "slab": {"atoms": 28, "thickness_A": 23.2, "surface_cell": {"a": 6.92, "b": 6.82, "gamma": 77.1}}}, "ground_state": {"method": "r²SCAN+rVV10", "program": "dft", "energy_above_hull_meV_per_atom": 0, "magnetic_order": "none"}, "notes_on_the_results": {"notes": ["The cut breaks 8.7 Tl–I (3.49 Å) bonds per nm², besides 4.3 Tl–I (3.86 Å) and 2.2 Tl–Tl (3.72 Å) contacts, for the two new faces together.", "The values leave out spin–orbit coupling, which takes the crystal's gap from 2.40 to 1.87 eV, and can move both band edges.", "Another cut of this face gives 0.33 J/m²."]}, "run_times": {"this_property": ["The learned potential PET-OMat, first guess at the structure, which DFT may not use (4 atoms): 9 s on 4 vCPUs (AMD EPYC).", "The learned potential PET-OMat, screening and relaxations of candidate slabs, 3 runs (at most 128 atoms): from 20 s (1 face) to 62 s (12 faces) on 16 vCPUs (Intel Xeon), summing to 1.7 min.", "r²SCAN+rVV10 relaxation in a fixed cell (8 atoms, 16 k-points, cell with vacuum, 3 steps): 16 s on 4 vCPUs (Intel Xeon).", "r²SCAN+rVV10 relaxation in a fixed cell, 9 runs (cell with vacuum): from 6 s (12 atoms, 16 k-points, 5 steps) to 48 s (32 atoms, 6 k-points, 4 steps) on 16 vCPUs, summing to 4.2 min.", "r²SCAN+rVV10 single point, 13 runs: from 5 s (4 atoms, 75 k-points) to 50 s (24 atoms, 4 k-points, cell with vacuum) on 4 vCPUs (Intel Xeon), summing to 4.4 min.", "r²SCAN+rVV10 single point, 6 runs (9 k-points, cell with vacuum): from 13 s (20 atoms) to 38 s (32 atoms) on 16 vCPUs (Intel Xeon), summing to 2.3 min.", "r²SCAN+rVV10 single point with band energies, 5 runs (cell with vacuum): from 14 s (12 atoms, 20 k-points, bands at 28 k-points) to 75 s (32 atoms, 9 k-points, bands at 17 k-points) on 16 vCPUs (Intel Xeon), summing to 4.1 min.", "r²SCAN+rVV10 single point with band energies, 2 runs (4 atoms, bands at 1 k-point): 5 s (48 k-points) and 8 s (75 k-points) on 4 vCPUs (Intel Xeon).", "HSE06 single point with band energies (4 atoms, 75 k-points, bands at 7 k-points): 17 s on 16 vCPUs (Intel Xeon).", "HSE06 single point, 5 runs (cell with vacuum): from 12 s (8 atoms, 9 k-points) to 54 s (24 atoms, 4 k-points) on 16 vCPUs (Intel Xeon), summing to 2.9 min.", "Together these used 4.5 vCPU-hours.", "These runs were for 5 cuts of its faces together."]}}